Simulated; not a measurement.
{"title": "AsH₂C(CH₃)₃(g) → AsHC(CH₃)₃* + H*, at two top atoms that face each other across a trough (bare Ga and bare As) on GaAs(110)", "sort": "dissociative adsorption", "process": "epitaxy on GaAs from the vapour, or its doping, pretreatment or contamination", "equation": "AsH₂C(CH₃)₃(g) → AsHC(CH₃)₃* + H*", "surface": "GaAs(110): unreconstructed, and the face of cleavage rather than the usual one of growth. It is clean. The site is two top atoms that face each other across a trough (Ga and As), which are bare. In the equation, * marks a group on the surface.", "molecules": ["tert-butylarsine"], "series": [{"series": "dissociative adsorption, as the reaction changes (crystal: GaAs; face: (110); cover of the other sites: none; at two top atoms that face each other across a trough (bare Ga and bare As))", "what_changes": "the reaction", "here": "AsH₂C(CH₃)₃(g) → AsHC(CH₃)₃* + H*"}, {"series": "dissociative adsorption, as the site changes (reaction: AsH₂C(CH₃)₃(g) → AsHC(CH₃)₃* + H*; crystal: GaAs; face: (110); cover of the other sites: none)", "what_changes": "the site", "here": "at two top atoms that face each other across a trough (bare Ga and bare As)"}, {"series": "dissociative adsorption, as the crystal changes (reaction: AsH₂C(CH₃)₃(g) → AsHC(CH₃)₃* + H*; face: (110); cover of the other sites: none; site: two top atoms that face each other across a trough)", "what_changes": "the crystal", "here": "GaAs, at two top atoms that face each other across a trough (bare Ga and bare As)"}], "method": {"slab": "The slab has 5 atomic layers, and was built at the bulk's r²SCAN+rVV10 lattice constants. Its lowest layer is held, as is the underside's ending of H. The top's reconstruction and cover were chosen, and weren't tested against others. For this record DFT relaxed all but the 24 held atoms of the slab's 72 (Ga₃₀As₃₀H₁₂), in a periodic cell of 11.98 by 11.30 Å at 90° (1.35 nm²) that is 27.5 Å high.", "dft": "Plane-wave PAW DFT in our DFT code, with a cutoff of 510 eV (around which the plane waves fade out), a 2×2 mesh of k-points shifted from Γ by 0.5 and 0.5 of a step, Gaussian smearing of 0.02 eV and a dipole correction. Each gas is one molecule in a box, at the same cutoff. Structures were converged on r²SCAN+rVV10's own forces, to 0.03 eV/Å unless a doubt says otherwise, by our optimiser, in which a learned potential only chooses the next point. Each energy is then a single point with a search for lower electronic states, magnetic ones included. The values in HSE06-D3(BJ), rev-vdW-DF2, RPBE and ωB97M-V are such single points on r²SCAN+rVV10's structures, and not those methods' own minima or saddles. RPBE has no dispersion term, so can put a state that dispersion binds, as it does a large adsorbed molecule, far too high.", "search": "Paths were searched with the potential PET-MAD (PET-MAD-S 1.6, learned from r²SCAN without spin), with D3(BJ) added. From 2 choices of reacting atoms it relaxed 104 poses with the bonds half made, tried to climb from 16 of them to saddles, and drove the bonds from 10 other starts, and found 20 paths, repeats included. The choices were of these sorts: AsHC(CH₃)₃ goes to the Ga atom and H to the As atom; AsHC(CH₃)₃ goes to the As atom and H to the Ga atom. 3 of the lowest paths were then tried in DFT. The record gives one that runs downhill from the gas if there is one, and otherwise the lowest, preferring those without side reactions. Each saddle has a negative curvature in DFT, and was followed down on both sides. A lower path, or another reaction altogether, may exist. Any barrier between the gas and the path's start wasn't searched for in DFT.", "zero_point_terms": "They are harmonic, from the vibrations of 12 atoms at and around the reacting bonds, with all the others held. Each is for r²SCAN+rVV10's own states, and needn't suit a method whose value is between others. None is given for a value whose free molecule isn't wholly among those atoms.", "warnings": "The optimiser's points go through the program's interface for dynamics, which can warn of a trajectory's energy whenever the search jumps to an unrelated structure. A real change of electronic state at a given structure shows against its single point, and is then listed as a doubt."}, "known_errors": ["This sort of step missed our check against measurements. Against 3 measured activation energies of hydrides' and HCl's sticking on Si(001) and Ge(001), with zero-point terms added and the lowest of our mechanisms for each, r²SCAN+rVV10 was off by 0.33 eV on average (98% of their mean size), and too low in each. On the same structures the error was 0.26 eV (77%) in HSE06-D3(BJ), 0.21 eV (62%) in rev-vdW-DF2, 0.19 eV (57%) in RPBE. An apparent activation energy of sticking is only a rough measure of the saddle's energy from the gas.", "In 94 random steps of this kind, a second search with two to four times the tries found a path more than 0.1 eV lower, or one with no barrier, in 6, where barriers averaged 1.0 eV. Six slower ones hadn't ended, and neither search can find a mechanism that wasn't among its routes.", "On our structures, mostly of non-metals, VASP's single points repeated 133 of r²SCAN+rVV10's barriers to 0.008 eV on average (1% of their mean size), and 159 reaction energies to 0.012 eV (1%). A finer k-mesh moved such values by under 0.01 eV on average (under 1%), and by 0.17 eV at most.", "Energies are electronic ones, extrapolated to no smearing, with no zero-point, thermal or entropy terms and no spin–orbit coupling. They hold for this slab and coverage, and the slab's size wasn't varied for this case."], "reacting_bonds": {"site_and_mechanism": "AsHC(CH₃)₃ goes to the Ga atom and H to the As atom", "bonds_to_form": ["As73–Ga5", "H87–As8"], "bonds_to_break": ["As73–H87"]}, "outcome": "One saddle was found on the path.", "values": [{"quantity": "barrier", "definition": "The energy of the saddle less that of the path's start.", "eV": {"r²SCAN+rVV10": 0.59, "HSE06-D3(BJ)": 0.62, "rev-vdW-DF2": 0.53, "RPBE": 0.57, "ωB97M-V": 0.87}, "agreement": "The slab's 4 methods with dispersion span 0.34 eV, or 58% of r²SCAN+rVV10's value.", "zero_point_term_to_add_eV": {"r²SCAN+rVV10": -0.09}}, {"quantity": "saddle's energy from the gas", "definition": "The energy of the saddle less that of the reactants apart. It's negative where the saddle lies below the gas's level.", "eV": {"r²SCAN+rVV10": -0.43, "HSE06-D3(BJ)": -0.64, "rev-vdW-DF2": -0.28, "RPBE": 0.5, "ωB97M-V": -0.17}, "agreement": "The slab's 4 methods with dispersion agree on the sign, and span 0.47 eV, or 109% of r²SCAN+rVV10's value. RPBE, without dispersion, has the opposite sign to r²SCAN+rVV10."}, {"quantity": "reverse barrier", "definition": "The energy of the saddle less that of the path's end.", "eV": {"r²SCAN+rVV10": 0.09, "HSE06-D3(BJ)": 0.1, "rev-vdW-DF2": 0.11, "RPBE": 0.12, "ωB97M-V": 0.34}, "agreement": "The slab's 4 methods with dispersion span 0.25 eV.", "zero_point_term_to_add_eV": {"r²SCAN+rVV10": -0.07}}, {"quantity": "adsorption energy", "definition": "The energy of the path's start less that of the reactants apart. It's negative where the gas binds, before it reacts. Only places near the reacting sites were searched.", "eV": {"r²SCAN+rVV10": -1.02, "HSE06-D3(BJ)": -1.25, "rev-vdW-DF2": -0.8, "RPBE": -0.07, "ωB97M-V": -1.05}, "agreement": "The slab's 4 methods with dispersion agree on the sign, and span 0.45 eV, or 44% of r²SCAN+rVV10's value. RPBE, without dispersion, has the same sign as r²SCAN+rVV10."}, {"quantity": "reaction energy", "definition": "The energy of the path's end less that of the reactants apart. It's negative where the step releases energy. The product is the minimum in which this path ends, and may not be the lowest.", "eV": {"r²SCAN+rVV10": -0.52, "HSE06-D3(BJ)": -0.74, "rev-vdW-DF2": -0.39, "RPBE": 0.38, "ωB97M-V": -0.51}, "agreement": "The slab's 4 methods with dispersion agree on the sign, and span 0.35 eV, or 67% of r²SCAN+rVV10's value. RPBE, without dispersion, has the opposite sign to r²SCAN+rVV10."}], "rate_constants": {"about": "log₁₀ of rates in s⁻¹ over one saddle at one site, by harmonic transition-state theory. Each takes its method's energies, and r²SCAN+rVV10's quantum vibrations of the atoms that the zero-point terms cover, with those under 50 cm⁻¹ raised to that. The spread is that of the methods with dispersion. It isn't the whole error, since tunnelling, other paths, anharmonic motion and the other atoms' entropy are left out. None is given where a barrier is too low for the theory, or from a molecule that the method binds by under 3kT. They haven't been checked against measurements, and aren't rates of growth or etching.", "tables": [{"of": "From the path's start over the saddle. The molecule can desorb instead, so this doesn't rank gases by how readily they react.", "rates": [{"celsius": 400, "log10_per_second": {"r²SCAN+rVV10": 8.8, "HSE06-D3(BJ)": 8.6, "rev-vdW-DF2": 9.2, "RPBE": null, "ωB97M-V": 6.6}, "spread_in_decades": 2.6}, {"celsius": 550, "log10_per_second": {"r²SCAN+rVV10": 9.5, "HSE06-D3(BJ)": 9.3, "rev-vdW-DF2": 9.9, "RPBE": null, "ωB97M-V": 7.7}, "spread_in_decades": 2.2}, {"celsius": 700, "log10_per_second": {"r²SCAN+rVV10": 10.0, "HSE06-D3(BJ)": 9.8, "rev-vdW-DF2": 10.3, "RPBE": null, "ωB97M-V": 8.5}, "spread_in_decades": 1.8}]}, {"of": "Backwards from the path's end over the saddle.", "rates": [{"celsius": 400, "log10_per_second": {"r²SCAN+rVV10": null, "HSE06-D3(BJ)": 12.1, "rev-vdW-DF2": 12.1, "RPBE": 12.0, "ωB97M-V": 10.4}}, {"celsius": 550, "log10_per_second": {"r²SCAN+rVV10": null, "HSE06-D3(BJ)": 12.2, "rev-vdW-DF2": 12.1, "RPBE": 12.1, "ωB97M-V": 10.8}}, {"celsius": 700, "log10_per_second": {"r²SCAN+rVV10": null, "HSE06-D3(BJ)": 12.3, "rev-vdW-DF2": 12.2, "RPBE": 12.2, "ωB97M-V": 11.0}}]}]}, "states": {"about": "All of these are r²SCAN+rVV10's, unless a key names another method. An atom's number is its place in the cell, and a bonded neighbour is any atom within about 1.3 times the sum of the covalent radii, which at a saddle can be a mere contact. Energies count from the surface before the step, with any arriving gas far away. An imaginary wavenumber is from DFT's curvature along a direction that the optimiser's model gave, so its size is a lower limit. Stiff vibrations are the harmonic ones above 1300 cm⁻¹, of the atoms around the reacting bonds alone. A slab's gap and edges are those of the whole thin slab at its k-points, surface states and underside included, so they aren't the material's own. Those points omit Γ, so they can overstate even the slab's gap, and serve only to compare states. Where a molecule has no bound empty level, its LUMO is a state of its box. The dipole is the whole cell's, and is positive where its positive end is on top.", "in_order": [{"state": "the surface before the step", "is": "a minimum", "bonded_neighbours_Å": {"Ga5": "As17 2.41, As2 2.42, As3 2.42", "As8": "Ga11 2.42, Ga10 2.42, Ga20 2.47"}, "bader_charges_e": {"Ga5": 0.68, "As8": -0.63}, "gap_eV": {"r²SCAN+rVV10": 1.73, "HSE06-D3(BJ)": 2.11}, "band_edges_from_the_vacuum_eV": {"r²SCAN+rVV10": {"highest_filled": -5.48, "lowest_empty": -3.75}, "HSE06-D3(BJ)": {"highest_filled": -5.66, "lowest_empty": -3.54}}, "dipole_e_Å": -0.12}, {"state": "the arriving gas", "is": "a molecule of AsC₄H₁₁", "lengths_Å": {"As73–H87": 1.52}, "stiff_vibrations_per_cm": [2159, 2173], "bonded_neighbours_Å": {"As73": "H88 1.52, H87 1.52, C74 2.01", "H87": "As73 1.52"}, "bader_charges_e": {"As73": 0.73, "H87": -0.27}, "homo_lumo_gap_eV": {"r²SCAN+rVV10": 5.76, "HSE06-D3(BJ)": 5.99}}, {"state": "the path's start", "is": "a minimum", "energy_eV": -1.02, "lengths_Å": {"As73–Ga5": 2.58, "H87–As8": 2.97, "As73–H87": 1.5}, "stiff_vibrations_per_cm": [2216, 2246], "bonded_neighbours_Å": {"Ga5": "As17 2.44, As3 2.45, As2 2.46, As73 2.58", "As8": "Ga10 2.42, Ga11 2.42, Ga20 2.48", "As73": "H87 1.50, H88 1.50, C74 1.99, Ga5 2.58", "H87": "As73 1.50"}, "bader_charges_e": {"Ga5": 0.71, "As8": -0.68, "As73": 0.71, "H87": -0.2, "sum over the atoms from the gas": 0.17}, "gap_eV": {"r²SCAN+rVV10": 1.76, "HSE06-D3(BJ)": 2.15}, "dipole_e_Å": 0.54}, {"state": "the saddle", "is": "a saddle", "energy_eV": -0.43, "lengths_Å": {"As73–Ga5": 2.47, "H87–As8": 1.67, "As73–H87": 2.03}, "angles_deg": {"H87–As73–Ga5": 110, "As73–H87–As8": 156}, "imaginary_wavenumber_per_cm": 205, "stiff_vibrations_per_cm": [2190], "bonded_neighbours_Å": {"Ga5": "As73 2.47, As2 2.47, As3 2.48, As17 2.48", "As8": "H87 1.67, Ga11 2.43, Ga10 2.45, Ga20 2.50", "As73": "H88 1.51, C74 2.02, Ga5 2.47", "H87": "As8 1.67"}, "bader_charges_e": {"Ga5": 0.7, "As8": -0.55, "As73": 0.26, "H87": 0.0, "sum over the atoms from the gas": -0.13}, "gap_eV": {"r²SCAN+rVV10": 1.66, "HSE06-D3(BJ)": 2.05}, "dipole_e_Å": 0.22}, {"state": "the path's end", "is": "a minimum", "energy_eV": -0.52, "lengths_Å": {"As73–Ga5": 2.46, "H87–As8": 1.51, "As73–H87": 2.86}, "stiff_vibrations_per_cm": [2150, 2166], "bonded_neighbours_Å": {"Ga5": "As73 2.46, As2 2.48, As3 2.48, As17 2.51", "As8": "H87 1.51, Ga10 2.45, Ga11 2.45, Ga20 2.51", "As73": "H88 1.52, C74 2.02, Ga5 2.46", "H87": "As8 1.51"}, "bader_charges_e": {"Ga5": 0.69, "As8": -0.34, "As73": 0.23, "H87": -0.16, "sum over the atoms from the gas": -0.4}, "gap_eV": {"r²SCAN+rVV10": 1.59, "HSE06-D3(BJ)": 2.01}, "dipole_e_Å": 0.03}]}, "structures": {"about": "Positions in Å of the reacting groups and the atoms that hold them, with the vacuum along +z. The slab is periodic in its plane, so two bonded atoms may be printed a cell apart. The minima and saddles are r²SCAN+rVV10's.", "the path's start": "As2 4.00 1.15 15.48; As3 7.99 1.13 15.48; Ga5 6.00 2.51 15.07; As8 3.98 6.83 15.47; Ga10 1.98 8.01 14.80; Ga11 5.98 8.01 14.81; As17 5.99 4.15 13.27; Ga20 4.01 5.58 13.33; As73 6.21 3.90 17.23; C74 5.45 3.15 18.91; C75 5.96 3.98 20.09; H76 5.54 3.58 21.02; H77 7.05 3.94 20.17; H78 5.66 5.02 20.01; C79 3.93 3.25 18.80; H80 3.48 2.86 19.72; H81 3.60 4.28 18.67; H82 3.55 2.65 17.97; C83 5.91 1.70 19.02; H84 5.50 1.27 19.94; H85 5.55 1.10 18.18; H86 6.99 1.62 19.06; H87 5.75 5.32 17.32; H88 7.65 4.09 17.63", "the saddle": "As2 3.98 1.09 15.47; As3 7.95 1.16 15.53; Ga5 5.94 2.59 15.28; As8 4.02 6.99 15.26; Ga10 1.86 8.05 14.81; Ga11 6.14 8.09 14.78; As17 6.00 4.09 13.31; Ga20 4.04 5.53 13.23; As73 5.46 4.21 17.08; C74 5.10 3.28 18.83; C75 5.45 4.26 19.94; H76 5.21 3.81 20.91; H77 6.52 4.50 19.94; H78 4.89 5.19 19.85; C79 3.61 2.94 18.88; H80 3.38 2.47 19.84; H81 2.99 3.83 18.79; H82 3.33 2.24 18.09; C83 5.94 2.01 18.94; H84 5.77 1.54 19.91; H85 5.68 1.29 18.17; H86 7.01 2.23 18.85; H87 4.41 5.79 16.35; H88 6.83 4.76 17.41", "the path's end": "As2 4.00 1.10 15.50; As3 7.96 1.12 15.51; Ga5 5.98 2.61 15.39; As8 3.99 7.11 15.10; Ga10 1.78 8.12 14.79; Ga11 6.20 8.13 14.81; As17 6.00 4.07 13.35; Ga20 4.04 5.48 13.19; As73 5.87 4.20 17.26; C74 5.43 3.08 18.88; C75 5.90 3.89 20.09; H76 5.64 3.37 21.01; H77 6.98 4.03 20.08; H78 5.43 4.88 20.12; C79 3.91 2.91 18.93; H80 3.63 2.39 19.85; H81 3.40 3.88 18.92; H82 3.55 2.32 18.09; C83 6.12 1.72 18.87; H84 5.90 1.18 19.80; H85 5.78 1.10 18.04; H86 7.21 1.82 18.79; H87 4.04 6.18 16.29; H88 7.37 4.20 17.48"}, "run_times": ["relaxations with the learned potential PET-MAD and D3(BJ) (72 atoms): 32 s on 8 vCPUs (AMD EPYC).", "search for the step's paths with the learned potential PET-MAD and D3(BJ) (88 atoms): 1,582 s on 16 vCPUs (AMD EPYC).", "r²SCAN+rVV10 relaxation in our DFT code, with the learned potential PET-MAD choosing the steps, 3 runs (72 to 88 atoms): 72 to 199 s each on 16 vCPUs (AMD EPYC, Intel Xeon).", "r²SCAN+rVV10 single point in our DFT code, with a search for lower electronic states, 6 runs (72 to 88 atoms): 143 to 635 s each on 16 vCPUs (AMD EPYC, Intel Xeon, Intel Xeon 6975P-C).", "r²SCAN+rVV10 relaxation of a molecule in our DFT code, with the learned potential PET-MAD choosing the steps (16 atoms): 36 s on 8 vCPUs (AMD EPYC).", "r²SCAN+rVV10 single point of a molecule in our DFT code, with a search for lower electronic states (16 atoms): 24 s on 8 vCPUs (AMD EPYC).", "r²SCAN+rVV10 search for saddles and their ends in our DFT code, with the learned potential PET-MAD choosing the steps (88 atoms): 1,280 s on 16 vCPUs (AMD EPYC).", "rev-vdW-DF2 single point of a molecule in our DFT code, with a search for lower electronic states (16 atoms): 18 s on 8 vCPUs (AMD EPYC).", "RPBE single point of a molecule in our DFT code, with a search for lower electronic states (16 atoms): 15 s on 8 vCPUs (AMD EPYC).", "HSE06-D3(BJ) single point of a molecule in our DFT code, with a search for lower electronic states (16 atoms): 27 s on 8 vCPUs (AMD EPYC).", "ωB97M-V single point of a molecule in our DFT code, with a search for lower electronic states (16 atoms): 60 s on 8 vCPUs (AMD EPYC).", "rev-vdW-DF2 single point in our DFT code, with a search for lower electronic states (72 atoms): 117 s on 16 vCPUs (AMD EPYC).", "RPBE single point in our DFT code, with a search for lower electronic states (72 atoms): 109 s on 16 vCPUs (AMD EPYC).", "HSE06-D3(BJ) single point in our DFT code, with a search for lower electronic states (72 atoms): 21 s on one H200.", "ωB97M-V single point in our DFT code, with a search for lower electronic states (72 atoms): 57 s on one H200.", "rev-vdW-DF2 single points on 3 structures in our DFT code, with a search for lower electronic states (88 atoms): 326 s on 16 vCPUs (AMD EPYC).", "RPBE single points on 3 structures in our DFT code, with a search for lower electronic states (88 atoms): 344 s on 16 vCPUs (Intel Xeon).", "HSE06-D3(BJ) single points on 3 structures in our DFT code, with a search for lower electronic states (88 atoms): 72 s on one H100.", "ωB97M-V single points on 3 structures in our DFT code, with a search for lower electronic states (88 atoms): 200 s on one H100.", "r²SCAN+rVV10 force constants by finite differences in our DFT code, 4 runs (72 to 88 atoms): 1,142 to 5,751 s each on 16 vCPUs (AMD EPYC, AMD EPYC 9755, Intel Xeon).", "r²SCAN+rVV10 force constants by finite differences in our DFT code (16 atoms): 74 s on 8 vCPUs (AMD EPYC)."]}